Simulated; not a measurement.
{"formula": "K2Li2HfSe4", "space_group": "C2/m", "property": "elastic stiffness", "method": {"name": "r²SCAN, from the stresses under strains of about 1% with the atoms relaxed, at 0 K", "program": "dft", "known_error": "In our tests of r²SCAN on semiconductors and insulators without moments, the bulk modulus was typically 6% from the measured one (167 crystals), and the shear modulus 4%, mostly too high (57)."}, "notes": ["The constants are the independent ones, in Voigt's notation, with x along a and y in the plane of a and b.", "The first three moduli are a polycrystal's, as Hill's means of Reuss's and Voigt's bounds, and they give the sound speeds and the Debye temperature. The hydrostatic bulk modulus is a single crystal's, in the limit of zero pressure. The minimum conductivity is Cahill's estimate of what vibrations alone would carry in the same solid fully disordered, at high temperature, and isn't the crystal's.", "An elastically stable crystal can still have unstable vibrations.", "The values leave out spin–orbit coupling.", "The remaining notes are on the crystal's structure and ground state.", "The gap in r²SCAN is typically 20 to 30% too narrow, by our tests."], "values": {"bulk_modulus_GPa": 34.5, "shear_modulus_GPa": 22.0, "young_modulus_GPa": 54.4, "poisson_ratio": 0.24, "elastically_stable": true, "elastic_constants_GPa": {"C11": 75.4, "C12": 14.8, "C13": 17.5, "C22": 80.8, "C23": 16.3, "C33": 59.5, "C44": 13.8, "C55": 18.0, "C66": 28.2, "C15": 2.0, "C25": 0.9, "C35": 2.5, "C46": 2.7}, "density_g_per_cm3": 4.47, "hydrostatic_bulk_modulus_GPa": 34.1, "bulk_modulus_bounds_GPa": [34.1, 34.8], "shear_modulus_bounds_GPa": [20.8, 23.1], "universal_anisotropy_index": 0.57, "bulk_over_shear_modulus": 1.57, "young_moduli_along_x_y_z_GPa": [68.9, 74.9, 53.1], "linear_compressibilities_along_x_y_z_per_TPa": [8.91, 8.35, 12.0], "longitudinal_sound_speed_km_per_s": 3.78, "transverse_sound_speed_km_per_s": 2.22, "mean_sound_speed_km_per_s": 2.46, "debye_temperature_K": 253, "minimum_lattice_thermal_conductivity_W_per_m_K": 0.55}, "structure": {"cell": {"a": 14.968, "b": 4.03, "c": 7.707, "beta": 110.32}, "sites": [["K", "4i", 0.138, 0, 0.5616], ["Li", "4i", 0.3189, 0, 0.016], ["Hf", "2a", 0, 0, 0], ["Se", "4i", 0.1901, 0, 0.174], ["Se", "4i", 0.4863, 0, 0.2294]], "relaxed_in": "r²SCAN", "starting_structure": "a calculated one from the Alexandria database"}, "ground_state": {"method": "r²SCAN", "program": "dft", "energy_above_hull_meV_per_atom": 0, "magnetic_order": "none"}, "run_times": {"this_property": ["r²SCAN relaxation in a fixed cell for the elastic constants, 9 runs (9 atoms, 96 k-points): from 8 s to 25 s (both of those: 4 steps) on 16 vCPUs (Intel Xeon), summing to 2.0 min."]}}